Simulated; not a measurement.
{"formula": "Li5V2N5", "space_group": "C2/m", "property": "effective masses", "method": {"name": "r²SCAN without spin–orbit coupling or phonons, as the bare bands' conductivity masses, averaged over each edge's carriers at 300 K", "program": "The DFT code and BoltzTraP2 26.3.1", "known_error": "In our tests against HSE06 with spin–orbit coupling, r²SCAN's mean masses were 8% off for the electrons of 12 semiconductors and 13% off for the holes of nine, which were mostly too light."}, "notes": ["A carrier's mass is the harmonic mean over directions.", "The distance to the next band is the least at one k-point, among the states within 0.1 eV of the edge.", "Coordinates of k are in the reciprocal axes of the conventional cell.", "The remaining notes are on the crystal's structure and ground state.", "The gap in r²SCAN is typically 20 to 30% too narrow, by our tests."], "values": {"electron_mass_mₑ": 1.4, "electron_masses_by_direction_mₑ": {"along b": 0.66, "along c": 1.6, "normal to the bc plane": 16}, "electron_density_of_states_mass_mₑ": 4.6, "effective_density_of_conduction_states_at_300_K_per_cm3": 2.5e+20, "conduction_bottom_at": "near k = (0.99, 0.39, 0)", "distance_to_the_next_conduction_band_eV": 0.11, "hole_mass_mₑ": 1.2, "hole_masses_by_direction_mₑ": {"along b": 0.53, "normal to the ab plane": 1.9, "along a": 9.9}, "hole_density_of_states_mass_mₑ": 3.1, "effective_density_of_valence_states_at_300_K_per_cm3": 1.4e+20, "valence_top_at": "near k = (0.41, 0, −0.34)", "distance_to_the_next_valence_band_eV": 0.17}, "structure": {"cell": {"a": 9.901, "b": 3.042, "c": 8.229, "beta": 108.44}, "sites": [["Li", "2a", 0, 0, 0], ["Li", "4i", 0.1579, 0, 0.5648], ["Li", "4i", 0.2436, 0, 0.8814], ["V", "4i", 0.46, 0, 0.7057], ["N", "2d", 0, 0.5, 0.5], ["N", "4i", 0.149, 0, 0.2983], ["N", "4i", 0.3951, 0, 0.1176]], "relaxed_in": "r²SCAN", "starting_structure": "a calculated one from the Alexandria database"}, "ground_state": {"method": "r²SCAN", "program": "dft", "energy_above_hull_meV_per_atom": 45, "magnetic_order": "none"}, "run_times": {"this_property": ["r²SCAN single point with band energies, 5 runs (12 atoms, 96 k-points): from 5 s (bands at 148 k-points) to 9 s (bands at 320 k-points) on 16 vCPUs, summing to 39 s.", "r²SCAN single point with band energies (12 atoms, 96 k-points, bands at 1 k-point): 5 s on 4 vCPUs (AMD EPYC).", "BoltzTraP2, band interpolation and Boltzmann transport (12 atoms, 5 bands, 659 irreducible k-points): 14 s on 4 vCPUs (AMD EPYC).", "Together these used 12 vCPU-minutes."]}}